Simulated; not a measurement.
{"formula": "BiCuW2O8", "space_group": "P-1", "property": "phonon spectrum", "method": {"name": "harmonic phonons by finite displacements in r²SCAN", "program": "Our DFT code for the forces and phonopy 4.13 for the dynamical matrices, with our own scripts for the force constants, their interpolation and the sums", "known_error": "In our tests of r²SCAN, 11 of 136 crystals with a measured structure had an imaginary mode, and in 7 crystals whose lowest mode was at 20i to 73i cm⁻¹, VASP's lay within 9 cm⁻¹ of it. Those tests had phonopy's usual interpolation, and not this one, which hasn't been tested against measurement. It's least sure for the softest sound waves, which it can make too stiff or too soft, above all in layers, chains or molecules."}, "notes": ["The force constants are from frozen waves at 8 distinct wavevectors, on a superlattice that is at least 10 Å across.", "The LO–TO splitting is from Born charges and ε∞ found by perturbation theory in our DFT code with r²SCAN.", "The zone's boundary is listed only where a wave doubles the cell.", "A negative frequency is an imaginary one.", "Wavevectors q are in the reciprocal axes of the conventional cell.", "The vibrations are calculated without spin–orbit coupling, which can shift them with such heavy atoms.", "The remaining notes are on the crystal's structure and ground state.", "A measured crystal that otherwise matches it is reported with a distortion to a lower symmetry, which the calculated one lacks.", "r²SCAN binds monovalent Cu in oxides too weakly against divalent Cu and the metal, by about 0.1 eV for each Cu atom in our test against measurement. So it makes Cu₂O unstable against CuO and Cu, though the real one is stable.", "r²SCAN puts Cu's and Ag's filled d levels too high, so such a compound's gap is typically 0.8 to 1.5 eV too narrow, and can close.", "With spin–orbit coupling a gap in r²SCAN is usually too narrow, so it needn't be nearer the real one than the gap without."], "caution": "Some of these results are doubtful; see the notes after them.", "structure": {"cell": {"a": 5.01, "b": 6.052, "c": 6.161, "alpha": 109.45, "beta": 92.08, "gamma": 112.49}, "sites": [["Bi", "1a", 0, 0, 0], ["Cu", "1f", 0.5, 0, 0.5], ["W", "2i", 0.2443, 0.4767, 0.6667], ["O", "2i", 0.003, 0.254, 0.7759], ["O", "2i", 0.032, 0.6899, 0.6623], ["O", "2i", 0.4608, 0.2968, 0.5227], ["O", "2i", 0.4965, 0.7255, 0.9244]], "relaxed_in": "r²SCAN", "starting_structure": "a measured one from the Crystallography Open Database"}, "values": {"has_imaginary_modes": true, "most_imaginary_frequency_cm-1": -24, "most_imaginary_at": "q = (1/2, 0, 1/2)", "highest_frequency_cm-1": 904, "optical_frequencies_at_gamma_cm-1": [42, 72, 77, 94, 102, 106, 129, 150, 169, 205, 213, 215, 222, 238, 251, 281, 300, 304, 332, 334, 376, 379, 435, 472, 547, 562, 655, 732, 735, 781, 787, 850, 891], "frequencies_at_zone_boundary_cm-1": {"q = (1/2, 0, 1/2)": [-24, 38, 55, 69, 72, 93, 93, 100, 116, 144, 154, 173, 191, 205, 231, 243, 255, 263, 290, 304, 345, 346, 361, 369, 454, 472, 487, 534, 599, 601, 720, 740, 785, 840, 858, 879], "q = (1/2, 1/2, 1/2)": [-19, 41, 45, 56, 73, 75, 95, 103, 117, 134, 177, 179, 191, 196, 222, 225, 262, 264, 277, 284, 313, 337, 348, 361, 393, 414, 492, 542, 586, 667, 736, 770, 784, 790, 850, 899], "q = (0, 1/2, 0)": [-18, 40, 56, 62, 70, 72, 94, 111, 131, 132, 141, 183, 194, 202, 243, 252, 260, 272, 290, 297, 309, 332, 354, 387, 418, 484, 484, 536, 593, 609, 710, 728, 797, 850, 869, 891], "q = (1/2, 0, 0)": [13, 47, 58, 69, 78, 80, 91, 113, 113, 139, 165, 171, 180, 182, 192, 228, 258, 262, 273, 304, 316, 332, 337, 357, 401, 463, 478, 545, 584, 655, 725, 753, 795, 850, 850, 875], "q = (0, 1/2, 1/2)": [13, 47, 47, 64, 82, 83, 88, 89, 101, 133, 139, 147, 198, 204, 218, 255, 258, 274, 283, 314, 316, 328, 347, 369, 377, 401, 483, 550, 594, 660, 699, 738, 798, 850, 855, 887], "q = (0, 0, 1/2)": [36, 38, 62, 67, 70, 72, 87, 106, 112, 126, 140, 195, 210, 213, 222, 237, 241, 275, 278, 295, 322, 336, 358, 394, 441, 469, 514, 533, 601, 602, 733, 777, 787, 797, 873, 899], "q = (1/2, 1/2, 0)": [36, 47, 57, 62, 82, 84, 106, 109, 127, 139, 158, 190, 196, 207, 213, 256, 265, 275, 284, 310, 312, 332, 374, 384, 389, 464, 507, 534, 598, 650, 733, 748, 779, 804, 856, 884]}, "dispersion_cm-1": {"(ζ, 0, 0)": {"ζ = 0": [0, 0, 0, 45, 76, 92, 96, 106, 122, 129, 150, 177, 210, 213, 222, 223, 242, 251, 299, 304, 305, 334, 358, 376, 392, 454, 472, 547, 594, 655, 735, 781, 787, 828, 859, 891], "ζ = 1/4*": [31, 34, 48, 57, 82, 90, 93, 100, 116, 134, 160, 173, 185, 199, 220, 239, 249, 254, 286, 302, 315, 330, 353, 366, 397, 457, 477, 544, 590, 655, 734, 761, 787, 830, 871, 880], "ζ = 1/2": [13, 47, 58, 69, 78, 80, 91, 113, 113, 139, 165, 171, 180, 182, 192, 228, 258, 262, 273, 304, 316, 332, 337, 357, 401, 463, 478, 545, 584, 655, 725, 753, 795, 850, 850, 875]}, "(0, ζ, 0)": {"ζ = 0": [0, 0, 0, 42, 76, 90, 102, 106, 129, 144, 150, 180, 205, 213, 222, 227, 242, 251, 284, 304, 321, 334, 362, 376, 396, 435, 472, 547, 565, 655, 733, 781, 787, 848, 857, 891], "ζ = 1/4*": [33, 37, 44, 66, 76, 88, 90, 102, 123, 134, 150, 176, 200, 209, 228, 241, 254, 269, 287, 298, 316, 331, 359, 387, 423, 429, 479, 545, 575, 638, 724, 749, 791, 854, 863, 891], "ζ = 1/2": [-18, 40, 56, 62, 70, 72, 94, 111, 131, 132, 141, 183, 194, 202, 243, 252, 260, 272, 290, 297, 309, 332, 354, 387, 418, 484, 484, 536, 593, 609, 710, 728, 797, 850, 869, 891]}, "(0, 0, ζ)": {"ζ = 0": [0, 0, 0, 44, 76, 82, 101, 106, 127, 129, 150, 193, 207, 213, 216, 222, 251, 256, 295, 302, 304, 334, 368, 376, 393, 458, 472, 547, 593, 655, 732, 781, 787, 795, 882, 891], "ζ = 1/4*": [27, 33, 42, 56, 76, 80, 99, 103, 116, 128, 144, 201, 202, 212, 221, 228, 249, 264, 288, 298, 322, 329, 364, 387, 419, 470, 472, 542, 595, 637, 733, 779, 786, 796, 876, 897], "ζ = 1/2": [36, 38, 62, 67, 70, 72, 87, 106, 112, 126, 140, 195, 210, 213, 222, 237, 241, 275, 278, 295, 322, 336, 358, 394, 441, 469, 514, 533, 601, 602, 733, 777, 787, 797, 873, 899]}}, "density_of_states": {"bin_width_cm-1": 50, "percent_of_modes": [6, 13, 10, 7, 9, 9, 8, 6, 3, 4, 3, 2, 2, 1, 4, 5, 2, 6, 0], "percent_imaginary": 0.1}, "mean_frequency_cm-1": null, "zero_point_energy_meV_per_atom": null, "vibrational_entropy_J_per_K_mol_atoms": null, "isochoric_heat_capacity_J_per_K_mol_atoms": null}, "ground_state": {"method": "r²SCAN", "program": "our DFT code", "energy_above_hull_meV_per_atom": 28, "magnetic_order": "none"}, "notes_on_the_results": {"notes": ["For the interpolation, each force constant, apart from the dipoles' part, which is summed by Ewald's method, is shared among its pair's periodic images, with weights that fall as the seventh power of their distance, and the shares are then adjusted to meet Born and Huang's conditions of rotational invariance and zero stress. That leaves the modes at the superlattice's own wavevectors as they were calculated.", "There are imaginary modes at 3 of the 8 wavevectors that were calculated. The lowest calculated mode is 24i cm⁻¹ at q = (1/2, 0, 1/2). It has 37% of its kinetic energy on W, 29% on O and 25% on Bi. O moves furthest. So the crystal would probably distort at 0 K, unless zero-point motion prevents it. Heat can make such a structure stable, which harmonic phonons can't show.", "The optical frequencies at Γ are without the shift of the longitudinal modes, which takes none above the highest.", "The sums over the modes don't count as values, since they need every mode to be real. With every imaginary mode taken as a real one of the same size, the sums over the zone give a mean frequency of 346 cm⁻¹, a zero-point energy of 64.3 meV per atom, and at 298 K an entropy of 24.4 and a heat capacity of 19.2 J/(K·mol of atoms). The lowest gap in the spectrum runs from 521 to 533 cm⁻¹.", "The dispersion's lines are in the reciprocal axes of the conventional cell, and run from Γ up to the wave that doubles the primitive cell. A point with * is interpolated, which is least sure for the lowest branches, and can make a real mode imaginary, or an imaginary one real. At ζ = 0 the longitudinal modes have their shift for that direction.", "The remaining notes are on the crystal's structure and ground state.", "The crystal's relaxation began in space group P1 with 12 atoms in the primitive cell, and ended within 0.03 Å of the higher symmetry of space group P-1."]}, "run_times": {"this_property": ["Our DFT code, r²SCAN single point, 178 runs: from 11 s (12 atoms, 192 k-points) to 41 s (24 atoms, 96 k-points) on 16 vCPUs (AMD EPYC), summing to 74 min.", "Our DFT code, r²SCAN DFPT permittivity and Born charges with their ground state (12 atoms, 150 k-points, further k-points of its own for the field's response): 38 s on 16 vCPUs (AMD EPYC).", "phonopy, phonon spectrum and thermal properties from given force constants (12 atoms): 6 s on 4 vCPUs (AMD EPYC).", "phonopy, phonon spectrum and thermal properties from given force constants (12 atoms): 51 s on 1 vCPU (Intel Xeon).", "phonopy, phonon density of states from given force constants (12 atoms): 19 s on 1 vCPU (Intel Xeon).", "phonopy, phonon dispersion from given force constants (12 atoms): 1 s on 1 vCPU (Intel Xeon).", "Together these used 20 vCPU-hours."]}}